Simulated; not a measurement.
{"formula": "Cs2TlCrBr6", "space_group": "Fm-3m", "property": "electric field gradients and quadrupole couplings", "method": {"name": "r²SCAN+U+rVV10 (U = 1 eV on Cr)", "program": "dft", "known_error": "In our tests on 74 crystals, none a known magnet or with a U, 83 quadrupole couplings lay typically 10% from the measured ones, but small ones can be far off, and in four salts with nearly degenerate d orbitals Fe's Mössbauer splittings were mostly 1.6 to 3 times too large."}, "notes": ["The gradients are for atoms at rest. Vzz is the tensor's principal value of largest size. A coupling is the size of eQVzz/h, for the isotope's tabulated quadrupole moment Q (Stone, IAEA, INDC(NDS)-0833, 2021).", "Spin–orbit coupling is left out, which can move the gradients at and beside Tl. In our tests it moved some heavy elements' by next to nothing, and Bi's in Bi₂Se₃ by over half.", "We haven't compared a gradient at Tl with measurement, so the known error doesn't cover it.", "The gradients are those of the magnetic state, whose order, uneven filling of the orbitals or slight distortion can give a site a gradient or an asymmetry that the structure's symmetry forbids. Where it makes a site's atoms differ, the largest is given. An NQR line leaves out the hyperfine field of that order, which would split it.", "The remaining notes are on the crystal's structure and ground state.", "In our tests on five chlorides and bromides, the gap in r²SCAN with a U was up to 1.5 eV too narrow.", "With spin–orbit coupling a gap in r²SCAN+U+rVV10 is usually too narrow, so it needn't be nearer the real one than the gap without.", "r²SCAN+U+rVV10 can choose the wrong magnetic order, or give one to a crystal that really has none."], "values": {"sites": {"Cs": {"Vzz_1e21_V_per_m2": 0.0}, "Tl": {"Vzz_1e21_V_per_m2": -0.177, "asymmetry": 0.0}, "Cr": {"Vzz_1e21_V_per_m2": 0.018, "asymmetry": 0.0, "isotope": "53Cr", "quadrupole_coupling_size_MHz": 0.067, "highest_NQR_line_MHz": 0.033}, "Br": {"Vzz_1e21_V_per_m2": 27.4, "asymmetry": 0.0, "Vzz_axis": "along ⟨100⟩ (towards a neighbouring Cr)", "isotope": "79Br", "quadrupole_coupling_size_MHz": 205, "highest_NQR_line_MHz": 102}}}, "structure": {"cell": {"a": 11.178}, "sites": [["Cs", "8c", 0.25, 0.25, 0.25], ["Tl", "4a", 0, 0, 0], ["Cr", "4b", 0.5, 0.5, 0.5], ["Br", "24e", 0.2747, 0, 0]], "relaxed_in": "r²SCAN+U+rVV10 (U = 1 eV on Cr)", "starting_structure": "a calculated one from the Alexandria database"}, "ground_state": {"method": "r²SCAN+U+rVV10", "program": "dft", "energy_above_hull_meV_per_atom": 21, "magnetic_order": "antiferromagnetic"}, "notes_on_the_results": {"notes": ["Among the atoms of Br, Vzz lies along 3 different directions.", "By Löwdin's projections, Br's p orbital along the axis of Vzz holds 1.64 electrons, and the two across it 1.88 each on average. These counts move charge from anions to cations, so they compare only between sites with like neighbours, and to about 0.03 electron. In our tests such counts followed large changes of a gradient, but not always those of about 10%."]}, "run_times": {"this_property": ["r²SCAN+U+rVV10 single point with electric field gradients (20 atoms, 64 k-points, spin-polarised): 15 s on 16 vCPUs (AMD EPYC).", "r²SCAN+U+rVV10 single point (20 atoms, 64 k-points, spin-polarised): 35 s on 16 vCPUs (Intel Xeon).", "Together these used 13 vCPU-minutes."]}}